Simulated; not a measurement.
{"formula": "Zr2MnIr", "space_group": "P4/mmm", "property": "Bader charges", "method": {"name": "r²SCAN, with Bader's analysis of the density", "program": "our DFT code", "known_error": "In our tests on over 100 crystals, our DFT code's and VASP's mean charges of an element differed by 0.01 e in the median, and by about 0.3 e at most, in perchlorates, where our DFT code's match a calculation with all the electrons."}, "notes": ["A Bader charge is not an oxidation state: in a salt it's usually smaller, and in an alloy it also counts how the atoms share the space.", "Our own script averages the atoms' charges, and gives any maximum of the density on a bond between two like atoms of a non-metal or metalloid to those atoms.", "Electrons between the atoms, as in an electride, count as an atom's unless the density has a maximum there.", "The values leave out spin–orbit coupling.", "The remaining notes are on the crystal's structure and ground state.", "r²SCAN can give a metal moments that are too large, or that the real one lacks, and can choose the wrong order."], "structure": {"cell": {"a": 4.706, "c": 3.227}, "sites": [["Zr", "2e", 0, 0.5, 0.5], ["Mn", "1a", 0, 0, 0], ["Ir", "1c", 0.5, 0.5, 0]], "relaxed_in": "r²SCAN", "starting_structure": "a calculated one from the Alexandria database"}, "values": {"mean_charges_e": {"Zr": 1.38, "Mn": -0.65, "Ir": -2.11}, "mean_basin_volumes_Å3": {"Zr": 14.3, "Mn": 17.6, "Ir": 25.2}}, "ground_state": {"method": "r²SCAN", "program": "our DFT code", "energy_above_hull_meV_per_atom": 134, "magnetic_order": "ferromagnetic"}, "run_times": {"this_property": ["Our DFT code, r²SCAN single point with Bader charges (4 atoms, 2,744 k-points, spin-polarised): 2.3 min on 4 vCPUs (Intel Xeon)."]}}